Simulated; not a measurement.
{"formula": "Rb3NaHg2H8", "space_group": "P-3m1", "property": "electric field gradients and quadrupole couplings", "method": {"name": "r²SCAN", "program": "dft", "known_error": "These runs use's own PAW data, which differ from the ground state's."}, "notes": ["The gradients are for atoms at rest. Vzz is the tensor's principal value of largest size. A coupling is the size of eQVzz/h, for the isotope's tabulated quadrupole moment Q (Stone, IAEA, INDC(NDS)-0833, 2021). A site's number counts its element's sites in the structure's order.", "Spin–orbit coupling is left out, which can move the gradients at and beside Hg. In our tests it moved some heavy elements' by next to nothing, and Bi's in Bi₂Se₃ by over half.", "We haven't compared a gradient at Hg with measurement, so the known error doesn't cover it.", "Our tests had no ²H.", "The remaining notes are on the crystal's structure and ground state.", "The gap in r²SCAN is typically 20 to 30% too narrow, by our tests."], "values": {"sites": {"Rb1": {"Vzz_1e21_V_per_m2": -0.78, "asymmetry": 0.0, "isotope": "87Rb", "quadrupole_coupling_size_MHz": 2.51, "highest_NQR_line_MHz": 1.26}, "Rb2": {"Vzz_1e21_V_per_m2": 0.94, "asymmetry": 0.0, "isotope": "87Rb", "quadrupole_coupling_size_MHz": 3.04, "highest_NQR_line_MHz": 1.52}, "Na": {"Vzz_1e21_V_per_m2": -0.23, "asymmetry": 0.0, "isotope": "23Na", "quadrupole_coupling_size_MHz": 0.57, "highest_NQR_line_MHz": 0.285}, "Hg": {"Vzz_1e21_V_per_m2": -21.7, "asymmetry": 0.0, "Vzz_axis": "along c (towards a neighbouring H)", "isotope": "201Hg", "quadrupole_coupling_size_MHz": 203, "highest_NQR_line_MHz": 102}, "H1": {"Vzz_1e21_V_per_m2": 0.94, "asymmetry": 0.0, "isotope": "2H", "quadrupole_coupling_size_MHz": 0.065, "highest_NQR_line_MHz": 0.049}, "H2": {"Vzz_1e21_V_per_m2": 0.64, "asymmetry": 0.08, "isotope": "2H", "quadrupole_coupling_size_MHz": 0.044, "highest_NQR_line_MHz": 0.034}}}, "structure": {"cell": {"a": 6.128, "c": 8.129}, "sites": [["Rb", "1a", 0, 0, 0], ["Rb", "2d", "1/3", "2/3", 0.3257], ["Na", "1b", 0, 0, 0.5], ["Hg", "2d", "1/3", "2/3", 0.7676], ["H", "2d", "1/3", "2/3", 0.9803], ["H", "6i", 0.1763, 0.8237, 0.6741]], "relaxed_in": "r²SCAN", "starting_structure": "a calculated one from the Alexandria database"}, "ground_state": {"method": "r²SCAN", "program": "dft", "energy_above_hull_meV_per_atom": 25, "magnetic_order": "none"}, "run_times": {"this_property": ["r²SCAN single point with electric field gradients (14 atoms, 144 k-points): 26 s on 4 vCPUs (Intel Xeon)."]}}